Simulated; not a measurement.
{"material": "amorphous Sb₁₉Ge₁₂Se₆₉", "family": "infrared chalcogenide glasses", "design": {"base": "Se", "second": "Sb", "second_percent": 19, "third": "Ge", "third_percent": 12, "fourth": null, "fourth_percent": 0}, "nominal_atomic_percent": {"Ge": 12.0, "Sb": 19.0, "Se": 69.0}, "method": "One cell of this glass, which learned potentials quenched from the melt and DFT then relaxed. One cell's values scatter about the glass's. The melts were cooled under a load, which was chosen to bring six trial glasses near their measured densities. So fast a quench leaves more disorder than a real glass has, and the composition may really crystallise or unmix. VASP then calculated the cells in r²SCAN+rVV10 at one k-point, without spin. A learned potential proposes how the ions follow a strain or a field, and directions in which it slides are pinned. That can leave one cell's modulus a fifth too high. The moduli are Voigt's averages, an upper bound. Neighbours are counted within 0.4 Å of the sum of their covalent radii but not across four-membered rings, and their means are over the atoms. The mean bond length averages each kind of bond's median. The formation energy is from the elements' crystals and molecules, with no correction. The electrons' responses are plain r²SCAN's. The spectrum is of independent electrons on a finer mesh, with the empty bands raised by HSE06's shift. Tauc's line is fitted where α is 100,000 to 400,000 per cm. The index is at 1550 nm, from that spectrum alone. The index leaves out the defects' absorption, below the Tauc gap or under 0.25 eV in r²SCAN. A nearly gapless cell's index can be a fifth from the others'.", "check_against_measurements": {"summary": "Against measurements on chalcogenide films and glasses, this method's mean error, and its root-mean-square error in a change, were: density 3% low and 4% (32 cases, and 1 with no value); Young's modulus 14% low and 20% (32 cases); index 7% high and 11% (18 cases); dielectric constant κ 4% high and 24% (8 cases, and 2 with no value); Tauc gap 22% low and 29% (27 cases). Over amorphous materials of all sorts, they were 1% high and 2% for 50 bond lengths, and 1% high and 13% for 53 coordination numbers. Between like materials the Tauc gap did no better than predicting no change. There were too few cases to judge dielectric constant κ. No formation energy or thermal conductivity was compared.", "properties": {"density": {"bar": "met", "least_change_taken_as_resolved": "10%"}, "Young's modulus": {"bar": "missed, with an error in a change of 20%, against a bar of 13% and 44% for predicting no change", "least_change_taken_as_resolved": "22%"}, "refractive index": {"bar": "missed, with an error in a change of 11%, against a bar of 3.5% and 22% for predicting no change", "least_change_taken_as_resolved": "13%"}, "mean bond length": {"bar": "missed, with an error in a change of 2.7% among films, against a bar of 2% and 22% for predicting no change", "least_change_taken_as_resolved": "4%"}, "mean coordination number": {"bar": "missed, with an error in a change of 13% (15% among films), against a bar of 10% and 69% for predicting no change", "least_change_taken_as_resolved": "17%"}}, "failed": {"Tauc gap, between like materials": "an error in a change of 29%, against a bar of 9% and 24% for predicting no change"}}, "atoms_in_the_cell": {"Ge": 12, "Sb": 18, "Se": 67}, "density_g_per_cm3": 4.668, "youngs_modulus_gpa": 16.345, "mean_coordination": 2.515, "mean_bond_length_angstrom": 2.503, "formation_energy_ev_per_atom": -0.148, "static_dielectric_constant": 14.946, "refractive_index": 2.862, "tauc_gap_ev": 1.525, "bulk_modulus_gpa": 13.821, "shear_modulus_gpa": 6.272, "electronic_dielectric_constant": 7.809, "hse06_gap_between_levels_at_gamma_ev": 1.037, "failures": [], "structure_from_the_learned_potential": {"cubic_cell_side_angstrom": 14.366, "positions_angstrom": {"Ge": [[12.748, 7.418, 12.454], [11.996, 5.367, 4.848], [5.043, 1.991, 1.873], [10.519, 10.107, 8.786], [3.059, 3.273, 4.649], [6.275, 3.826, 13.925], [9.188, 3.148, 6.11], [2.29, 13.314, 9.999], [1.358, 9.281, 13.366], [7.114, 5.401, 6.838], [7.272, 0.766, 9.698], [3.771, 6.486, 13.904]], "Sb": [[12.815, 8.512, 6.797], [0.302, 1.904, 10.692], [7.427, 8.491, 8.594], [9.182, 3.889, 1.676], [9.296, 9.232, 13.726], [10.689, 10.707, 4.049], [4.364, 13.458, 4.296], [2.3, 0.977, 7.202], [11.078, 7.344, 2.052], [1.185, 11.87, 2.854], [12.744, 13.144, 12.771], [0.999, 5.921, 5.418], [4.278, 9.888, 1.292], [4.175, 7.505, 7.105], [0.413, 4.249, 14.063], [11.433, 1.242, 0.642], [3.784, 2.623, 11.306], [8.371, 13.675, 12.501]], "Se": [[6.372, 13.308, 10.873], [12.737, 2.953, 9.204], [7.176, 3.849, 5.041], [12.991, 5.63, 6.962], [6.325, 0.453, 3.088], [7.222, 0.282, 7.337], [3.452, 12.761, 1.902], [13.286, 6.352, 10.392], [9.362, 0.832, 6.627], [3.924, 9.192, 3.843], [13.979, 6.724, 14.335], [12.43, 11.057, 7.822], [11.858, 4.464, 10.725], [3.608, 5.51, 4.367], [12.179, 9.737, 2.166], [5.367, 1.6, 13.875], [1.234, 4.382, 11.665], [12.219, 1.335, 12.521], [5.905, 4.229, 1.882], [9.166, 1.245, 1.853], [6.139, 2.792, 10.149], [8.386, 10.831, 8.04], [10.238, 12.838, 10.824], [2.779, 1.975, 2.625], [4.984, 9.318, 8.831], [13.704, 0.903, 1.798], [11.636, 3.867, 0.845], [2.643, 10.876, 4.886], [2.806, 0.233, 11.926], [10.472, 6.974, 12.805], [8.848, 11.789, 2.56], [7.199, 7.641, 6.066], [10.668, 10.439, 11.136], [13.721, 5.684, 3.272], [2.676, 11.084, 10.695], [10.825, 7.817, 8.342], [1.896, 6.737, 8.39], [13.595, 9.653, 12.33], [0.314, 13.741, 0.298], [5.199, 5.396, 8.243], [0.906, 13.968, 4.453], [2.332, 11.454, 13.001], [5.957, 10.169, 12.41], [0.137, 13.868, 9.241], [8.555, 3.98, 13.502], [10.982, 12.949, 0.251], [2.584, 4.978, 0.914], [3.867, 13.543, 8.248], [0.608, 8.722, 8.378], [7.02, 10.587, 3.45], [5.283, 7.455, 1.067], [11.088, 3.166, 4.661], [9.379, 1.201, 10.614], [5.22, 5.301, 12.384], [4.429, 2.055, 6.141], [7.195, 11.432, 13.933], [8.579, 7.954, 1.548], [2.251, 2.873, 9.071], [2.741, 7.754, 12.167], [10.293, 6.971, 4.523], [9.069, 4.619, 7.974], [7.432, 8.321, 12.148], [0.88, 3.32, 5.61], [13.485, 12.91, 5.618], [11.612, 13.138, 4.198], [1.738, 9.083, 1.319], [6.288, 11.921, 5.227]]}}, "structure_relaxed_by_dft": {"cubic_cell_side_angstrom": 14.378, "positions_angstrom": {"Ge": [[12.685, 7.632, 12.651], [11.99, 5.368, 4.902], [5.141, 1.883, 1.783], [10.633, 10.013, 8.962], [2.978, 3.189, 4.435], [6.381, 3.828, 13.884], [9.188, 3.076, 6.085], [2.285, 13.411, 10.032], [1.492, 9.356, 13.378], [7.092, 5.338, 6.771], [7.165, 0.703, 9.649], [3.822, 6.436, 13.874]], "Sb": [[12.906, 8.42, 6.922], [0.245, 1.977, 10.753], [7.472, 8.38, 8.642], [9.232, 3.914, 1.702], [9.191, 9.479, 13.926], [10.692, 10.776, 4.135], [4.369, 13.419, 4.257], [2.117, 1.036, 7.118], [11.007, 7.41, 2.154], [1.2, 11.841, 2.816], [12.717, 13.155, 12.75], [1.045, 5.896, 5.322], [4.446, 9.801, 1.426], [4.215, 7.516, 7.091], [0.188, 4.411, 13.707], [11.508, 1.23, 0.666], [3.754, 2.651, 11.317], [8.449, 13.796, 12.419]], "Se": [[6.416, 13.23, 10.896], [12.625, 2.957, 9.316], [7.177, 3.761, 4.992], [13.073, 5.544, 6.985], [6.369, 0.34, 3.048], [7.034, 0.405, 7.273], [3.504, 12.636, 1.862], [13.319, 6.244, 10.569], [9.233, 0.746, 6.608], [3.827, 9.063, 3.939], [13.987, 6.826, 0.044], [12.486, 10.993, 7.933], [11.708, 4.408, 10.863], [3.526, 5.416, 4.103], [12.218, 9.726, 2.303], [5.504, 1.579, 13.78], [0.929, 5.212, 11.292], [11.986, 1.277, 12.497], [5.945, 4.147, 1.837], [9.172, 1.285, 1.772], [6.101, 2.766, 10.274], [8.52, 10.678, 8.091], [10.281, 12.815, 10.78], [2.843, 1.824, 2.439], [5.06, 9.25, 8.88], [13.956, 1.15, 1.454], [11.744, 3.821, 0.994], [2.593, 10.839, 4.888], [2.955, 0.241, 11.941], [10.436, 7.16, 12.793], [8.867, 11.856, 2.613], [7.172, 7.609, 6.065], [10.686, 10.472, 11.294], [13.654, 5.797, 3.275], [2.593, 11.156, 10.643], [11.031, 7.7, 8.627], [1.97, 6.651, 8.367], [13.705, 9.75, 12.359], [0.408, 13.768, 0.146], [5.162, 5.324, 8.148], [0.944, 13.953, 4.427], [2.414, 11.536, 12.98], [5.798, 10.205, 12.762], [0.011, 14.028, 9.536], [8.676, 4.035, 13.515], [11.114, 12.945, 0.361], [2.492, 4.668, 0.448], [3.71, 13.602, 8.168], [0.651, 8.622, 8.502], [7.116, 10.537, 3.528], [5.212, 7.252, 1.2], [11.125, 3.131, 4.685], [9.314, 1.213, 10.44], [5.329, 5.33, 12.352], [4.267, 2.027, 6.069], [7.217, 11.571, 14.063], [8.509, 8.064, 1.666], [2.187, 2.881, 9.091], [3.018, 7.937, 12.208], [10.266, 6.965, 4.634], [9.039, 4.571, 7.937], [7.427, 8.537, 12.232], [0.793, 3.283, 5.379], [13.596, 12.88, 5.65], [11.669, 13.182, 4.302], [1.865, 9.097, 1.319], [6.258, 11.861, 5.25]]}}, "run_times": ["melt and quench on a learned NEP in LAMMPS, and an anneal on PET-MAD-S 1.6, 6 runs (97 to 103 atoms): 630 to 675 s each on 4 vCPUs (Intel Xeon).", "r²SCAN+rVV10 relaxation in VASP, 6 runs (97 to 103 atoms): 662 to 2,273 s each on 16 vCPUs (AMD EPYC, Intel Xeon).", "r²SCAN response to a field in VASP, 2 runs (97 to 103 atoms): 1,353 to 1,608 s each on 16 vCPUs (Intel Xeon).", "r²SCAN+rVV10 force constants in VASP, 2 runs (97 to 103 atoms): 387 to 707 s each on 16 vCPUs (AMD EPYC, Intel Xeon).", "r²SCAN+rVV10 elastic constants in VASP, 6 runs (97 to 103 atoms): 523 to 1,063 s each on 16 vCPUs (Intel Xeon).", "HSE06 levels in VASP, 4 runs (97 to 103 atoms): 164 to 214 s each on 16 vCPUs (AMD EPYC, Intel Xeon).", "r²SCAN optical spectrum in VASP, 4 runs (97 to 103 atoms): 398 to 543 s each on 16 vCPUs (Intel Xeon).", "r²SCAN response to a field in VASP, with no result, 2 runs: 101 to 107 s each on 16 vCPUs (AMD EPYC)."]}